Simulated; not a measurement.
{"formula": "SrAgMnTe3", "space_group": "P2_1/m", "property": "electric field gradients and quadrupole couplings", "method": {"name": "r²SCAN+rVV10", "program": "dft", "known_error": "In our tests on 74 crystals, none a known magnet or with a U, 83 quadrupole couplings lay typically 10% from the measured ones, but small ones can be far off, and in four salts with nearly degenerate d orbitals Fe's Mössbauer splittings were mostly 1.6 to 3 times too large."}, "notes": ["The gradients are for atoms at rest. Vzz is the tensor's principal value of largest size. A coupling is the size of eQVzz/h, for the isotope's tabulated quadrupole moment Q (Stone, IAEA, INDC(NDS)-0833, 2021). A site's number counts its element's sites in the structure's order.", "Spin–orbit coupling is left out, which can move the gradients at and beside Te. In our tests it moved some heavy elements' by next to nothing, and Bi's in Bi₂Se₃ by over half.", "The gradients are those of the magnetic state, whose order, uneven filling of the orbitals or slight distortion can give a site a gradient or an asymmetry that the structure's symmetry forbids. Where it makes a site's atoms differ, the largest is given. An NQR line leaves out the hyperfine field of that order, which would split it.", "The remaining notes are on the crystal's structure and ground state.", "r²SCAN+rVV10 can give a metal moments that are too large, or that the real one lacks, and can choose the wrong order."], "caution": "Some of these results are doubtful; see the notes after them.", "values": {"sites": {"Ag": {"Vzz_1e21_V_per_m2": 1.01, "asymmetry": 0.54}, "Sr": {"Vzz_1e21_V_per_m2": 2.35, "asymmetry": 0.83, "isotope": "87Sr", "quadrupole_coupling_size_MHz": 17.3, "highest_NQR_line_MHz": 2.72}, "Mn": {"Vzz_1e21_V_per_m2": -1.03, "asymmetry": 0.98, "isotope": "55Mn", "quadrupole_coupling_size_MHz": 8.2, "highest_NQR_line_MHz": 2.18}, "Te1": {"Vzz_1e21_V_per_m2": -6.26, "asymmetry": 0.6}, "Te2": {"Vzz_1e21_V_per_m2": 20.9, "asymmetry": 0.55}, "Te3": {"Vzz_1e21_V_per_m2": 13.8, "asymmetry": 0.51}}}, "structure": {"cell": {"a": 8.185, "b": 4.324, "c": 9.764, "beta": 105.71}, "sites": [["Ag", "2e", 0.0782, 0.25, 0.0897], ["Sr", "2e", 0.2121, 0.25, 0.7675], ["Mn", "2e", 0.6787, 0.25, 0.6591], ["Te", "2e", 0.1037, 0.25, 0.3819], ["Te", "2e", 0.5613, 0.25, 0.3631], ["Te", "2e", 0.7137, 0.25, 0.9557]], "relaxed_in": "r²SCAN+rVV10", "starting_structure": "a calculated one from the Open Quantum Materials Database"}, "ground_state": {"method": "r²SCAN+rVV10", "program": "dft", "energy_above_hull_meV_per_atom": 76, "magnetic_order": "ferromagnetic"}, "notes_on_the_results": {"notes": ["By Löwdin's projections, Mn's d orbitals hold 5.40 electrons, and dxy + dx²−y² − (dxz + dyz)/2 − dz² is −0.01, with z along the axis of Vzz. These counts move charge from anions to cations, so they compare only between sites with like neighbours, and to about 0.03 electron. A positive imbalance makes Vzz more positive, but uneven p orbitals, which aren't counted, often outweigh it.", "At Ag, Sr, Te1, Te2 and Te3, a coarser mesh of k-points may change the gradient by up to a quarter, or by 0.04 × 10²¹ V/m² where it is small.", "Where the asymmetry is near 1, Vzz's sign and axis say little."]}, "run_times": {"this_property": ["r²SCAN+rVV10 single point with electric field gradients, 2 runs (12 atoms, spin-polarised): 43 s (280 k-points) and 56 s (600 k-points) on 16 vCPUs (AMD EPYC).", "r²SCAN+rVV10 single point (12 atoms, 336 k-points, spin-polarised): 1.7 min on 16 vCPUs (AMD EPYC).", "Together these used 53 vCPU-minutes."]}}